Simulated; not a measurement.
{"formula": "BaPdF4", "space_group": "I4/mcm", "property": "infrared spectrum", "method": {"name": "r²SCAN, from the harmonic vibrations at Γ and the Born charges", "program": "dft", "known_error": "In our tests of r²SCAN on 200 measured infrared and Raman lines of 41 crystals, half of the frequencies were within 1.6% and nine in ten within 7%, soft ones worst, but no intensity was compared with a measurement."}, "notes": ["By symmetry, the optical modes are 2A1g + B1g + 2B2g + 4Eg, seen in Raman spectra alone; 3A2u + 5Eu, seen in infrared spectra alone; and A1u + 2A2g + 3B1u + B2u, seen in neither.", "The lines are at their harmonic, transverse frequencies. Stability away from Γ wasn't calculated. Intensities are areas, averaged over directions and for a mole of the formula as it's written. A relative one has the largest as 100, and is null where symmetry forbids the line. Brackets give the direction of the field that is absorbed. Only the main shares of the kinetic energy are given. A line with no motion named may still stretch bonds.", "The remaining notes are on the crystal's structure and ground state.", "In our tests on compounds of Rh, Ir, Pd, Pt or Au with oxygen or a halogen, the gap in r²SCAN was typically 30 to 50% narrower than HSE06's, which may itself be too wide."], "caution": "Some of these results are doubtful; see the notes after them.", "structure": {"cell": {"a": 6.181, "c": 10.881}, "sites": [["Ba", "4a", 0, 0, 0.25], ["Pd", "4d", 0, 0.5, 0], ["F", "16l", 0.1611, 0.6611, 0.128]], "relaxed_in": "r²SCAN", "starting_structure": "a calculated one from the Materials Project"}, "values": {"infrared_active_lines": 8, "strongest_line_cm-1": 480, "its_intensity_km_per_mol": 422, "total_intensity_km_per_mol": 1254, "highest_polar_longitudinal_frequency_cm-1": 557, "lines": [{"frequency_cm-1": 58, "symmetry": "A2g", "relative_intensity": null, "raman_active": false, "kinetic_energy": "Ba 88%"}, {"frequency_cm-1": 75, "symmetry": "Eg", "relative_intensity": null, "raman_active": true, "kinetic_energy": "F 94%", "motion": "turns PdF₄ groups"}, {"frequency_cm-1": 84, "symmetry": "Eu (⊥ c)", "relative_intensity": 9, "raman_active": false, "kinetic_energy": "Pd 53%, F 35%", "motion": "shifts PdF₄ groups"}, {"frequency_cm-1": 91, "symmetry": "B1u", "relative_intensity": null, "raman_active": false, "kinetic_energy": "Pd 62%, F 38%", "motion": "shifts PdF₄ groups"}, {"frequency_cm-1": 122, "symmetry": "Eu (⊥ c)", "relative_intensity": 17, "raman_active": false, "kinetic_energy": "Pd 57%, Ba 40%"}, {"frequency_cm-1": 129, "symmetry": "Eg", "relative_intensity": null, "raman_active": true, "kinetic_energy": "Ba 90%"}, {"frequency_cm-1": 131, "symmetry": "A2u (∥ c)", "relative_intensity": 22, "raman_active": false, "kinetic_energy": "Ba 57%, Pd 23%, F 20%"}, {"frequency_cm-1": 182, "symmetry": "B1g", "relative_intensity": null, "raman_active": true, "kinetic_energy": "F 100%", "motion": "turns PdF₄ groups"}, {"frequency_cm-1": 192, "symmetry": "Eg", "relative_intensity": null, "raman_active": true, "kinetic_energy": "F 97%", "motion": "turns PdF₄ groups"}, {"frequency_cm-1": 192, "symmetry": "B2g", "relative_intensity": null, "raman_active": true, "kinetic_energy": "F 100%", "motion": "bends PdF₄ groups"}, {"frequency_cm-1": 197, "symmetry": "A2g", "relative_intensity": null, "raman_active": false, "kinetic_energy": "F 88%", "motion": "turns PdF₄ groups"}, {"frequency_cm-1": 210, "symmetry": "A2u (∥ c)", "relative_intensity": 0, "raman_active": false, "kinetic_energy": "F 86%", "motion": "bends PdF₄ groups"}, {"frequency_cm-1": 213, "symmetry": "A1g", "relative_intensity": null, "raman_active": true, "kinetic_energy": "F 100%", "motion": "bends PdF₄ groups"}, {"frequency_cm-1": 229, "symmetry": "Eu (⊥ c)", "relative_intensity": 3, "raman_active": false, "kinetic_energy": "F 85%", "motion": "bends PdF₄ groups"}, {"frequency_cm-1": 231, "symmetry": "B2u", "relative_intensity": null, "raman_active": false, "kinetic_energy": "F 100%", "motion": "bends PdF₄ groups"}, {"frequency_cm-1": 236, "symmetry": "B1u", "relative_intensity": null, "raman_active": false, "kinetic_energy": "F 91%", "motion": "bends PdF₄ groups"}, {"frequency_cm-1": 264, "symmetry": "Eu (⊥ c)", "relative_intensity": 52, "raman_active": false, "kinetic_energy": "F 82%", "motion": "bends PdF₄ groups"}, {"frequency_cm-1": 292, "symmetry": "A1u", "relative_intensity": null, "raman_active": false, "kinetic_energy": "F 100%", "motion": "bends PdF₄ groups"}, {"frequency_cm-1": 431, "symmetry": "Eg", "relative_intensity": null, "raman_active": true, "kinetic_energy": "F 100%", "motion": "stretches Pd–F antisymmetrically"}, {"frequency_cm-1": 480, "symmetry": "A2u (∥ c)", "relative_intensity": 100, "raman_active": false, "kinetic_energy": "F 70%, Pd 30%", "motion": "stretches Pd–F antisymmetrically"}, {"frequency_cm-1": 481, "symmetry": "B1u", "relative_intensity": null, "raman_active": false, "kinetic_energy": "F 71%, Pd 29%", "motion": "stretches Pd–F antisymmetrically"}, {"frequency_cm-1": 483, "symmetry": "Eu (⊥ c)", "relative_intensity": 94, "raman_active": false, "kinetic_energy": "F 71%, Pd 29%", "motion": "stretches Pd–F antisymmetrically"}, {"frequency_cm-1": 505, "symmetry": "B2g", "relative_intensity": null, "raman_active": true, "kinetic_energy": "F 100%", "motion": "stretches Pd–F symmetrically"}, {"frequency_cm-1": 505, "symmetry": "A1g", "relative_intensity": null, "raman_active": true, "kinetic_energy": "F 100%", "motion": "stretches Pd–F symmetrically"}]}, "ground_state": {"method": "r²SCAN", "program": "dft", "energy_above_hull_meV_per_atom": 0, "magnetic_order": "none"}, "notes_on_the_results": {"notes": ["The second strongest line, at 483 cm⁻¹, is 94% as strong as the strongest, so a small error could make them change places.", "The Born charges, as means over directions and each element's atoms, are 2.80 for Ba, 1.74 for Pd and −1.13 for F."]}, "run_times": {"this_property": ["r²SCAN DFPT Γ-point phonons, permittivity and Born charges with their ground state (12 atoms, 75 k-points, 75-point k-mesh for the density and further k-points of its own for the field's response): 20 s on 16 vCPUs (AMD EPYC)."]}}